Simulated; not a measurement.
{"material": "amorphous Al₅₃Ba₂₂Hf₁₃Sr₁₂ oxide", "family": "amorphous high-κ oxides", "design": {"base": "Al", "second": "Hf", "second_percent": 13, "third": "Ba", "third_percent": 22, "fourth": "Sr", "fourth_percent": 12, "nitrogen": 0}, "nominal_atomic_percent": {"Al": 22.13, "Ba": 9.19, "Hf": 5.43, "O": 58.25, "Sr": 5.01}, "method": "One cell of this glass, which learned potentials quenched from the melt and DFT then relaxed. One cell's values scatter about the glass's. Springs kept the hot anions from pairing. So fast a quench leaves more disorder than a real glass has, and the composition may really crystallise or unmix. VASP then calculated the cells in r²SCAN+rVV10 at one k-point, without spin. A cell counts as relaxed if no force is over 0.15 eV/Å. A learned potential proposes how the ions follow a strain or a field, and directions in which it slides are pinned. That can leave one cell's modulus a fifth too high. The moduli are Voigt's averages, an upper bound. Neighbours are counted within 1.32 times the cation's usual distance to its three nearest anions, and their means are over the cations. The mean bond length averages each kind of bond's median. The formation energy is from the elements' crystals and molecules, whose runs had their own cutoff and k-meshes, with no correction. The electrons' responses are plain r²SCAN's. The spectrum is of independent electrons on a finer mesh, with the empty bands raised by HSE06's shift. Tauc's line is fitted where α is 30,000 to 200,000 per cm, and no gap is given where it ends well below the cells' lowest transitions. The index is at 633 nm, from ε∞ in a finite field, with that spectrum's dispersion.", "check_against_measurements": {"summary": "Against measurements on dense films and bulk glasses of oxides and oxynitrides, this method's mean error, and its root-mean-square error in a change, were: density 1% low and 5% (45 cases); Young's modulus 18% low and 21% (29 cases); index 1% high and 3% (34 cases); dielectric constant κ 3% low and 37% (76 cases); Tauc gap 13% low and 23% (31 cases, and 1 with no value). Over amorphous materials of all sorts, they were 1% high and 2% for 50 bond lengths, and 1% high and 13% for 53 coordination numbers. No formation energy or thermal conductivity was compared.", "properties": {"density": {"bar": "met", "least_change_taken_as_resolved": "12%"}, "Young's modulus": {"bar": "missed, with an error in a change of 21% (23% among films), against a bar of 11% and 64% for predicting no change", "least_change_taken_as_resolved": "26%"}, "refractive index": {"bar": "missed, with an error in a change of 4.1% among films, against a bar of 3.5% and 19% for predicting no change", "least_change_taken_as_resolved": "7%"}, "dielectric constant κ": {"bar": "missed, with an error in a change of 37% (45% among films), against a bar of 15% and 90% for predicting no change", "least_change_taken_as_resolved": "57%"}, "Tauc gap": {"bar": "missed, with an error in a change of 23%, against a bar of 9% and 39% for predicting no change", "least_change_taken_as_resolved": "26%"}, "mean bond length": {"bar": "missed, with an error in a change of 2.7% among films, against a bar of 2% and 22% for predicting no change", "least_change_taken_as_resolved": "4%"}, "mean coordination number": {"bar": "missed, with an error in a change of 13% (15% among films), against a bar of 10% and 69% for predicting no change", "least_change_taken_as_resolved": "17%"}}}, "atoms_in_the_cell": {"Al": 22, "Ba": 9, "Hf": 5, "O": 57, "Sr": 5}, "density_g_per_cm3": 4.59, "youngs_modulus_gpa": 70.074, "mean_coordination": 5.415, "mean_bond_length_angstrom": 2.24, "formation_energy_ev_per_atom": -3.309, "bulk_modulus_gpa": 65.745, "shear_modulus_gpa": 26.496, "failures": [], "structure_from_the_learned_potential": {"cubic_cell_side_angstrom": 11.395, "positions_angstrom": {"Al": [[7.488, 1.0, 9.044], [8.522, 1.102, 0.522], [4.389, 4.272, 1.09], [3.455, 4.822, 9.236], [2.876, 0.455, 4.566], [1.181, 10.953, 2.836], [0.305, 3.148, 4.773], [10.635, 8.25, 8.255], [10.694, 0.388, 4.623], [7.513, 6.3, 3.925], [5.418, 8.88, 3.875], [9.368, 11.044, 6.711], [7.41, 3.729, 2.152], [5.578, 3.121, 7.92], [3.557, 6.204, 3.656], [2.127, 8.389, 3.478], [9.393, 7.403, 11.316], [3.459, 8.466, 5.993], [7.997, 7.267, 9.233], [5.618, 3.882, 4.731], [2.388, 8.08, 9.163], [2.952, 3.154, 3.418]], "Ba": [[11.309, 10.096, 11.28], [2.132, 2.19, 10.985], [9.161, 3.78, 9.861], [6.255, 6.711, 0.832], [1.755, 6.232, 0.532], [5.867, 0.161, 5.88], [1.682, 5.456, 6.611], [5.282, 1.043, 2.091], [8.513, 9.8, 2.974]], "Hf": [[6.854, 9.795, 11.002], [2.517, 1.937, 7.459], [3.444, 9.703, 1.076], [10.95, 2.074, 1.915], [9.501, 5.79, 6.453]], "O": [[1.775, 6.654, 3.35], [3.83, 1.857, 4.223], [5.354, 9.236, 0.735], [6.932, 2.647, 8.892], [3.153, 0.197, 6.28], [4.029, 5.783, 1.944], [6.655, 7.719, 3.363], [1.163, 0.635, 4.344], [1.528, 2.915, 5.988], [10.879, 4.672, 5.192], [7.278, 11.347, 0.866], [10.819, 0.622, 6.404], [6.681, 3.0, 3.597], [6.47, 5.418, 5.009], [8.883, 11.319, 5.011], [1.191, 3.417, 3.262], [8.051, 0.489, 7.47], [2.042, 9.033, 5.104], [9.172, 4.085, 7.298], [8.362, 8.711, 0.516], [8.592, 2.657, 1.387], [3.056, 10.875, 3.04], [0.768, 8.745, 8.964], [1.799, 0.656, 8.735], [3.661, 4.52, 10.923], [2.577, 6.356, 9.152], [9.958, 0.457, 1.216], [8.072, 5.326, 2.542], [3.545, 11.343, 0.114], [8.33, 6.161, 10.612], [9.565, 8.12, 9.644], [6.092, 3.989, 1.029], [2.317, 3.635, 8.588], [10.938, 6.752, 7.398], [2.798, 8.686, 10.81], [4.894, 4.735, 8.237], [5.953, 2.98, 6.2], [3.248, 8.729, 7.749], [1.526, 9.242, 2.0], [6.607, 8.191, 9.689], [9.03, 6.71, 4.688], [3.901, 8.211, 3.103], [8.041, 6.706, 7.613], [10.771, 7.113, 0.862], [1.029, 0.765, 1.53], [11.315, 3.387, 0.558], [8.785, 1.165, 10.206], [6.378, 11.112, 9.557], [5.103, 8.961, 5.642], [10.399, 2.121, 4.01], [3.469, 2.971, 1.753], [4.401, 1.81, 8.139], [6.0, 10.483, 3.589], [10.963, 10.469, 3.435], [10.036, 9.552, 7.285], [3.938, 4.459, 4.198], [3.623, 6.773, 5.441]], "Sr": [[4.006, 10.901, 9.126], [5.706, 6.689, 6.955], [1.078, 10.367, 6.98], [8.442, 2.488, 5.739], [10.648, 5.799, 3.012]]}}, "structure_relaxed_by_dft": {"cubic_cell_side_angstrom": 11.378, "positions_angstrom": {"Al": [[7.487, 1.011, 9.047], [8.539, 1.111, 0.538], [4.389, 4.251, 1.092], [3.435, 4.801, 9.222], [2.874, 0.449, 4.552], [1.176, 10.931, 2.823], [0.3, 3.148, 4.758], [10.615, 8.242, 8.24], [10.68, 0.394, 4.612], [7.488, 6.304, 3.917], [5.396, 8.874, 3.85], [9.359, 11.058, 6.711], [7.418, 3.732, 2.145], [5.567, 3.111, 7.924], [3.55, 6.184, 3.647], [2.103, 8.366, 3.461], [9.377, 7.388, 11.301], [3.448, 8.447, 5.982], [7.979, 7.273, 9.218], [5.612, 3.867, 4.734], [2.376, 8.049, 9.159], [2.946, 3.14, 3.428]], "Ba": [[11.281, 10.092, 11.242], [2.167, 2.152, 10.959], [9.173, 3.774, 9.844], [6.226, 6.704, 0.805], [1.716, 6.134, 0.526], [5.863, 0.149, 5.896], [1.687, 5.45, 6.594], [5.276, 1.034, 2.082], [8.494, 9.81, 2.962]], "Hf": [[6.848, 9.792, 10.995], [2.494, 1.919, 7.444], [3.432, 9.661, 1.08], [10.967, 2.101, 1.908], [9.471, 5.793, 6.443]], "O": [[1.769, 6.626, 3.344], [3.842, 1.847, 4.224], [5.356, 9.224, 0.754], [6.903, 2.65, 8.929], [3.136, 0.185, 6.269], [4.025, 5.763, 1.943], [6.622, 7.706, 3.342], [1.163, 0.655, 4.317], [1.545, 2.922, 5.956], [10.839, 4.661, 5.186], [7.283, 11.346, 0.865], [10.824, 0.637, 6.394], [6.687, 3.004, 3.592], [6.474, 5.402, 5.014], [8.872, 11.328, 5.008], [1.183, 3.406, 3.24], [8.051, 0.545, 7.459], [2.028, 9.0, 5.094], [9.129, 4.092, 7.297], [8.364, 8.717, 0.505], [8.625, 2.678, 1.389], [3.049, 10.85, 3.034], [0.768, 8.735, 8.944], [1.775, 0.633, 8.725], [3.665, 4.488, 10.904], [2.547, 6.323, 9.15], [9.958, 0.457, 1.25], [8.056, 5.338, 2.533], [3.564, 11.308, 0.115], [8.306, 6.154, 10.594], [9.56, 8.099, 9.632], [6.091, 3.961, 1.026], [2.295, 3.619, 8.57], [10.92, 6.743, 7.385], [2.787, 8.65, 10.802], [4.87, 4.725, 8.218], [5.943, 2.963, 6.204], [3.243, 8.687, 7.74], [1.507, 9.226, 1.989], [6.585, 8.192, 9.684], [9.0, 6.732, 4.685], [3.88, 8.216, 3.069], [8.025, 6.727, 7.594], [10.754, 7.094, 0.867], [1.04, 0.766, 1.516], [11.353, 3.391, 0.523], [8.801, 1.151, 10.199], [6.38, 11.097, 9.531], [5.085, 8.952, 5.617], [10.383, 2.123, 3.994], [3.467, 2.961, 1.764], [4.374, 1.807, 8.137], [5.996, 10.478, 3.588], [10.957, 10.429, 3.456], [10.009, 9.557, 7.293], [3.934, 4.445, 4.205], [3.629, 6.76, 5.416]], "Sr": [[4.003, 10.859, 9.112], [5.691, 6.684, 6.955], [1.067, 10.334, 6.962], [8.428, 2.501, 5.7], [10.622, 5.864, 3.04]]}}, "run_times": ["melt and quench on the learned potential PET-MAD-S 1.6 (with VASP's single points, to correct its pressure), 6 runs (98 to 101 atoms): 5,209 to 8,674 s each on 4 vCPUs (AMD EPYC).", "r²SCAN+rVV10 relaxation in VASP, 6 runs (98 to 101 atoms): 376 to 1,388 s each on 16 vCPUs (AMD EPYC).", "r²SCAN response to a field in VASP, 4 runs (98 to 101 atoms): 1,447 to 1,989 s each on 16 vCPUs (AMD EPYC, Intel Xeon).", "r²SCAN+rVV10 force constants in VASP, 4 runs (98 to 101 atoms): 819 to 1,500 s each on 16 vCPUs (AMD EPYC, Intel Xeon).", "r²SCAN+rVV10 elastic constants in VASP, 6 runs (98 to 101 atoms): 766 to 2,584 s each on 16 vCPUs (AMD EPYC, Intel Xeon).", "HSE06 levels in VASP, 4 runs (98 to 101 atoms): 216 to 371 s each on 16 vCPUs (AMD EPYC).", "r²SCAN optical spectrum in VASP, 4 runs (98 to 101 atoms): 677 to 1,371 s each on 16 vCPUs (AMD EPYC)."]}